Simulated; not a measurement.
{"formula": "Mg2MnN3", "space_group": "Cmc2_1", "property": "band gap", "method": {"name": "HSE06, without phonons or spin–orbit coupling", "program": "dft", "known_error": "In our tests on 44 magnetic insulators of 3d metals, HSE06 missed the measured gap, mostly an edge of absorption, by 0.7 eV on average, and was usually too wide."}, "notes": ["Whether the gap is direct is judged in the zone of the magnetic cell, which is twice as large as the crystal's primitive cell and folds its bands.", "The remaining notes are on the crystal's structure and ground state.", "r²SCAN can choose the wrong magnetic order, or give one to a crystal that really has none."], "caution": "The crystal's structure or ground state is in some doubt; see the notes after the results.", "values": {"band_gap_eV": 1.85, "gap_type": "direct", "least_direct_gap_eV": 1.85}, "structure": {"cell": {"a": 9.894, "b": 5.77, "c": 4.913}, "sites": [["Mg", "8b", 0.1635, 0.1692, 0], ["Mn", "4a", 0, 0.3344, 0.4911], ["N", "4a", 0, 0.372, 0.1222], ["N", "8b", 0.1478, 0.1852, 0.5686]], "relaxed_in": "r²SCAN", "starting_structure": "a calculated one from the Materials Project"}, "ground_state": {"method": "r²SCAN", "program": "dft", "energy_above_hull_meV_per_atom": 110, "band_gap_eV": 0.68, "magnetic_order": "antiferromagnetic", "kind_of_order_is_decided_in_this_method": false}, "notes_on_the_results": {"notes": ["The remaining notes are on the crystal's structure and ground state.", "The magnetic order is undecided, since the lowest states are too close to rank with confidence.", "The gap depends on the order: in r²SCAN and on the same k-points, another state, with a net moment of 2.0 μB per formula unit, has a gap that is 0.28 eV narrower."]}, "run_times": {"this_property": ["HSE06 single point with band energies (24 atoms, 32 k-points, bands at 4 k-points, spin-polarised): 69 s on 16 vCPUs (AMD EPYC)."]}}